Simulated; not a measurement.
{"formula": "Zr2AgAu", "space_group": "P4mm", "property": "optical response and colour of a metal", "method": {"name": "r²SCAN", "program": "dft", "known_error": "In our tests on 21 metals, its reflectance near 633 nm missed the measured one by 4 percentage points in the median, but by 19 to 28 in copper, TiN and AuAl₂, and in an earlier test by 38 in VN."}, "notes": ["The spectrum is that of independent particles, without local fields or spin–orbit coupling. The free electrons' damping isn't calculated, but taken as 0.1 eV. The transitions between bands are smeared by 0.1 eV, and their lifetimes, which would smooth peaks and dips, are left out.", "A reflectance is a flat surface's at normal incidence, and the colour is that of its mirror reflection in daylight. They and ε are means over polarisations. The film is free-standing and has that mean ε, and the sunlight is AM1.5G. The sphere is far smaller than the wavelength, and a value for a range is a mean over photon energy. The dip is the lowest clear local minimum from 390 to 750 nm, and its place is only rough.", "r²SCAN puts the filled d bands of Ag and Au too high, so any transitions from them begin too low, in a true metal by some tenths of an eV.", "The lowest plasmon is taken as the first energy at which ε₁ rises through zero with an ε₂ under 2, or under 5 if that zero is sharp. The strongest peak of energy loss can lie far higher. Over 8 eV ε₁ often grazes zero, so the plasmon can be many eV wide, and another zero could have counted. Its energy hasn't been tested against measurement."], "structure": {"cell": {"a": 3.512, "c": 6.464}, "sites": [["Zr", "1a", 0, 0, 0], ["Zr", "1b", 0.5, 0.5, 0.2954], ["Ag", "1a", 0, 0, 0.5334], ["Au", "1b", 0.5, 0.5, 0.7727]], "relaxed_in": "r²SCAN", "starting_structure": "a calculated one from the Open Quantum Materials Database"}, "values": {"unscreened_plasma_energy_of_free_electrons_eV": 4.33, "least_unscreened_plasma_energy_over_polarisations_eV": 4.0, "polarisation_of_plasmon_and_onset": "across c", "lowest_plasmon_eV": 13.36, "interband_onset_eV": null, "reflectance_percent": {"450 nm": 62, "550 nm": 56, "633 nm": 54, "650 nm": 52}, "permittivity_at_633_nm": {"ε1": 10, "ε2": 26}, "dip_in_reflectance": {"wavelength_nm": 700, "reflectance_percent": 50}, "interband_ε2": {"0.5 eV": 7.2, "0.75 eV": 7.5, "1 eV": 23, "1.25 eV": 30, "1.5 eV": 25, "2 eV": 27, "3 eV": 13, "5 eV": 8.3}, "colour_CIELAB": {"L*": 80, "a*": 1, "b*": -5, "C*": 5}, "sunlight_absorbed_by_an_opaque_piece_percent": 45, "daylight_through_a_10_nm_film_percent": 17, "width_of_hyperbolic_range_eV": 0.0, "absorption_of_a_small_sphere_in_water_um2_per_um3": {"400 to 700 nm": 12, "700 to 1350 nm": 4.5}, "mean_interband_ε2_from_800_to_2500_nm": 19}, "ground_state": {"method": "r²SCAN", "program": "dft", "energy_above_hull_meV_per_atom": 0, "magnetic_order": "none"}, "notes_on_the_results": {"notes": ["The free electrons' plasma energy is 4.33 eV (4.5 across c and 4.0 along c). The plasmon is given for light polarised across c, where the crystal conducts best. That polarisation's ε₁ first rises through zero at 0.76 eV, but with an ε₂ of 14 that is too damped to count as a plasmon. The lowest zero that is sharp, or has little loss, is the plasmon at 13.36 eV.", "Up to 8 eV, the mean ε₂ of the transitions between bands has local peaks of 31 at 1.2 eV and 27 at 2.1 eV. For light polarised across c, the ε₂ of the transitions between bands is already over 1 at 0.3 eV, the lowest energy that is looked at, so no onset is given. A clear window, in which it stays under 1 just above the plasmon, is looked for only where the plasmon lies under 5 eV.", "Between 0.5 and 5 eV, a small sphere of it in water absorbs with its most prominent peak at 0.71 eV, where its cross-section for each volume is 6.6 μm² per μm³ and ε is −1.0 + 7.4i for the polarisation that absorbs most. By 5 eV that cross-section has risen further, to 59. The sphere's plasmon needs ε₁ near −3.5 and a small ε₂.", "From 3.60 eV to 4.36 eV, ε₁ is negative for one polarisation and positive for another, and that is the widest of several such stretches. But to count as hyperbolic it has to be larger in size than ε₂ in both, and no such range is 0.05 eV wide. Within that stretch it comes nearest at 4.13 eV, where ε is −1.9 + 7.3i across c and 2.6 + 10i along c."]}, "run_times": {"this_property": ["r²SCAN single point with independent-particle optics (4 atoms, 720 k-points, 34 empty bands, k·p interpolation between the k-points): 7.1 min on 4 vCPUs (AMD EPYC)."]}}